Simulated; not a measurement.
{"formula": "BaCuGa2", "space_group": "Cmcm", "property": "a calculation that gave no result", "of": {"calculation": "a search for hops in a learned potential", "settings": {"ion": "Ga", "by": "vacancy"}}, "method": {"name": "a search for hops in a learned potential, for the crystal as relaxed in r²SCAN", "program": "UPET 0.3.1, and the DFT code"}, "structure": {"cell": {"a": 4.133, "b": 12.344, "c": 7.159}, "sites": [["Ba", "4c", 0, 0.0421, 0.25], ["Cu", "4c", 0, 0.767, 0.25], ["Ga", "8f", 0, 0.3172, 0.0647]], "relaxed_in": "r²SCAN", "starting_structure": "a calculated one from the Alexandria database"}, "ground_state": {"method": "r²SCAN", "program": "dft", "energy_above_hull_meV_per_atom": 23, "magnetic_order": "none"}, "notes_on_the_results": {"notes": ["No barrier is given for Ga by vacancies, since the lowest path that was found between Ga's own sites needs a hop of 4.91 Å, while Cu's lie 2.48 Å from them, so that a cycle of jumps through those, which isn't tried, may be lower. So DFT had no sound path to calculate. The search ran in the learned potential PET-MAD, in a supercell of 48 atoms that repeats every 11.3 Å, with the crystal's lattice held. The vacancy and its saddles were then relaxed again in a cell of 288 atoms (18.9 Å), whose energies are given. Energies are counted from the vacancy's lowest form. The lowest hops are one of 4.91 Å in the ac plane, with its saddle at 0.32 eV (2.97 in the smaller cell); one of 2.81 Å, at 0.50 eV; one of 2.65 Å along c, at 0.60 eV; one of 4.13 Å along a, at 1.95 eV; one of 4.45 Å, at 2.53 eV in the smaller cell. A saddle that is given only for the smaller cell couldn't be followed into the larger. Of 10 candidate hops, 9 were followed to a saddle. As the potential relaxes them, without DFT, the hops that it followed to a saddle cross the crystal along a at 0.32 eV, which fails a check and may be far off. That figure doesn't count as a value. Every barrier, place, length and energy here, but the perfect crystal's, comes from structures that the learned potential relaxed and DFT didn't. Within one search, any second potential only recalculates the energies, with no atom moved, and its figures aren't given here."]}, "run_times": {"this_calculation": ["The learned potential PET-MAD, relaxations and nudged elastic bands for a vacancy's hops, then single points of the smaller cell in PET-OMat (47 atoms, at least 9 paths, minima and saddles relaxed again with 287 atoms): 42 min on 16 vCPUs (AMD EPYC)."]}}